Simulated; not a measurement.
{"formula": "La4Pd3Si", "space_group": "Pmm2", "property": "orbital make-up of the electronic states", "method": {"name": "r²SCAN, with Löwdin's projections of the states", "program": "our DFT code", "known_error": "In our tests on 61 crystals, our DFT code and VASP agreed within 0.05 eV on a centre and 1 point on a share nine times in ten, but another choice of orbitals often changes a share by 10 to 60% of itself, and typically moves a centre by 0.1 eV, or by 0.3 for an early metal's d and 0.7 for a metal's p."}, "notes": ["Our DFT code projects the states on free atoms' orbitals, made orthogonal by Löwdin's method, and our own script averages over energy, so counts and shares are approximate.", "A shell's centre is the mean energy of the middle 80% of its filled states, over all its element's atoms, and its marks are the means around their 10% and 90% points. Its count includes its share of the bonds, so a formally empty shell has one too.", "Energies are from the Fermi level, and states are counted down to −12 eV, or −17 for La 5d and Si 3p. A shell may have gaps between its marks, so its centre is a mean and needn't be a level. Weight in a distant band can pull a mark far out, and the centre too.", "Densities of states are of both spins, and are converged to about 5%, except beside narrow peaks and in dips. Those at the Fermi level are averaged over about 0.1 eV, so beside a steep edge they take in its tail.", "The rest of the states lies in shells that aren't named, such as most elements' outer s, or in no orbital, as between the atoms. Most metals' empty p shells aren't projected on, so their neighbours' counts and shares take in part of that weight.", "The d shell of La is wide enough to take in part of the neighbours' states, so its weight in the filled states and at the Fermi level can be too high.", "The f shell of La is empty in the free atom, so its count is mixed in from other states, and its weight in the filled states and at the Fermi level depends much on the projection."], "values": {"filled_shells": {"La 5d": {"electrons_per_atom": 2.1, "centre_eV": -2.11, "lower_mark_eV": -4.5, "upper_mark_eV": -0.3}, "La 4f": {"electrons_per_atom": 0.2, "centre_eV": -1.93, "lower_mark_eV": -3.9, "upper_mark_eV": -0.2}, "Pd 4d": {"electrons_per_atom": 9.2, "centre_eV": -3.43, "lower_mark_eV": -4.1, "upper_mark_eV": -2.6}, "Si 3p": {"electrons_per_atom": 2.9, "centre_eV": -1.92, "lower_mark_eV": -3.8, "upper_mark_eV": -0.6}}, "states_at_the_fermi_level_per_eV_per_atom": 0.72, "mean_states_per_eV_per_atom_in_ranges_from_the_fermi_level": {"−1.5 to 0 eV": 0.63, "−0.3 to 0 eV": 0.54, "0 to 0.3 eV": 0.89, "0 to 1.5 eV": 1.14}, "shares_at_the_fermi_level_percent": {"La 5d": 64, "La 4f": 7, "Pd 4d": 5, "Si 3p": 5, "the rest": 19}, "states_at_the_fermi_level_per_eV_per_atom_of_its_element": {"La 5d": 0.92, "La 4f": 0.095, "Pd 4d": 0.1, "Si 3p": 0.28}}, "structure": {"cell": {"a": 4.15, "b": 4.435, "c": 11.3}, "sites": [["La", "1a", 0, 0, 0], ["La", "1b", 0, 0.5, 0.2733], ["La", "1c", 0.5, 0, 0.5038], ["La", "1d", 0.5, 0.5, 0.7733], ["Pd", "1a", 0, 0, 0.7231], ["Pd", "1b", 0, 0.5, 0.5512], ["Pd", "1c", 0.5, 0, 0.2114], ["Si", "1d", 0.5, 0.5, 0.0626]], "relaxed_in": "r²SCAN", "starting_structure": "a calculated one from the Alexandria database"}, "ground_state": {"method": "r²SCAN", "program": "our DFT code", "energy_above_hull_meV_per_atom": 24, "magnetic_order": "none"}, "notes_on_the_results": {"notes": ["Within 1.5 eV of the Fermi level the density of states, per eV and atom and averaged over about 0.1 eV, is highest (1.46) at +0.90 eV. Within 1.5 eV of the Fermi level it is lowest (0.40) at −0.30 eV."]}, "run_times": {"this_property": ["Our DFT code, r²SCAN single point with density of states (8 atoms, 288 k-points, 1,440-point k-mesh for the density of states): 46 s on 16 vCPUs (AMD EPYC)."]}}